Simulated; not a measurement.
{"property": "adsorption energy beyond DFT", "adsorbate": "O", "adsorbate_name": "oxygen atom", "adsorbate_formula": "O", "surface": "W(110), with half a layer of O in threefold hollows (2×1)", "series": ["Adsorption of single atoms on W(110), with half a layer of O in threefold hollows (2×1), changing the element", "Adsorption of OHx on W(110), with half a layer of O in threefold hollows (2×1), changing the number of H", "Adsorption of O on metals with adsorbed O, changing the metal, with its usual cover of O"], "definition": "The energy of the slab with one adsorbate, less those of the relaxed clean slab and the free adsorbate, so that a negative one means binding. It has no zero-point, thermal or spin–orbit term.", "slab": "The slab was cut from the bulk crystal, with 4 atomic layers. The lowest 2 are held at the bulk's places. Its cell has 64 W and 8 O, and one adsorbate on one side, which is 0.88 per nm².", "structures": "A value beyond DFT is from single points on r²SCAN+rVV10's lattice and structures, and not at its own minimum. The structure with the adsorbate is the lowest found in which it stays whole, from poses that learned potentials proposed. It is bonded to 3 W of the surface, in a hollow with no atom of the next layer beneath it. Within the slab 2 W–O bonds opened and 2 W–O bonds formed.", "methods": {"RPA": "Exact exchange and the RPA's correlation on PBEsol's orbitals, with PAW, cutoffs of 570 eV for the orbitals and 200 eV for the response, and the DFT code's own corrections for that cutoff and for the mesh. It takes the whole slab, without spin, in a cell 20 Å high, with a shifted 2×2 mesh, and the free adsorbate in a box, spin-polarised, with 2 unpaired electrons. The slab has Fermi–Dirac smearing of 0.1 eV.", "the functionals": "Plane-wave PAW DFT, with a dipole correction and Gaussian smearing of 0.2 eV, extrapolated to none. r²SCAN+rVV10 relaxed the slabs at a cutoff of 570 eV with a Γ-centred 3×3 mesh. rev-vdW-DF2, vdW-DF2 and RPBE each relaxed the lowest structure and its references again, with no search of its own (so a looser form may be lower in it) and with the slab scaled to its own lattice, at 510 eV (570 for vdW-DF2). The free adsorbate is in a box, at Γ with 0.01 eV of smearing. The DFT code's cutoffs are the middle of a smooth edge, and its single points have its search for lower electronic states. The slab's runs have no spin, and that with the adsorbate was tested for a magnetic state."}, "known_errors": {"beyond DFT": "This sort of face and adsorbate is unchecked against measurements. Against 14 measured energies of H, O, I, CH₃, CO and NO on late transition metals, RPA erred by 0.12 eV (6%) on average, which met our marks; r²SCAN+rVV10 erred by 0.54 eV (27%) in the same cases. In tests of convergence alone, a finer mesh or a higher response cutoff moved the RPA by 0.01 eV (1%) on average.", "the functionals": "This sort of face wasn't checked against measurements. On others r²SCAN+rVV10 mostly bound small adsorbates too strongly, with mean errors of 23% for atoms, radicals and CO on bare metals, 31% for other molecules there and 41% on bare conducting compounds. Against the RPA on its own structures, on Cu, Ru, Mo and TiN, r²SCAN+rVV10 bound molecules more strongly by 0.42 eV on average (44%, in 38 cases), and atoms and radicals by 0.45 eV (12%, in 17). rev-vdW-DF2 did so by 21% and 13%. In 70 random cases, two searches that were at least as thorough as this one differed by over 0.05 eV in five (by up to 1.2 eV, or about 50%), and in a sixth only one of them found a minimum with the molecule whole. So a lower structure is missed in a few per cent or more. In 25 cases, 1.3 to 2 times the area moved the energy by 0.02 eV on average (1%), and 0.19 at most. On ten metallic faces two more held layers moved CO's and O's energies by 0.06 eV on average (2%), and by 0.13 at most."}, "adsorption_energy_eV": {"RPA": -6.22, "r²SCAN+rVV10": -6.87, "rev-vdW-DF2": -6.96, "vdW-DF2": -6.35, "RPBE": -6.3}, "agreement": "All the methods agree on the sign.", "structure": {"about": "In Å, from the slab's nearest atom, with z along the outward normal.", "cell_ang": [[10.951, 0.0, 0.0], [-3.65, 10.325, 0.0], [0.0, 0.0, 25.0]], "adsorbate": ["O -1.41 0.97 1.12"], "nearest_atoms_of_the_slab": ["W 0.00 0.00 0.00", "W -2.82 0.10 -0.08", "W -0.98 2.61 -0.06", "O -2.37 3.52 1.11", "O -0.48 -1.67 1.12", "O 1.42 0.98 1.16", "W -3.78 2.67 -0.08", "W -1.84 1.30 -2.25", "W 1.65 2.67 -0.03", "W -1.93 -2.48 -0.09"]}, "run_times": ["the RPA on PBEsol's orbitals, in the DFT code, 3 runs (1 to 73 atoms): 11 to 181 s each on one H100."]}